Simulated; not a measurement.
{"formula": "Ba4Ir3O10", "space_group": "P2_1/c", "property": "magnetic moments under pressure", "method": {"name": "r²SCAN, from cells of slightly less and more volume with the shape and atoms relaxed, at 0 K", "program": "dft", "known_error": "In our tests of r²SCAN on three strongly magnetic metals, the net moment's fall with pressure was within 12% of the measured one in two of them, but three times too small in YFe₂, and in 29 crystals whose d ln m/d ln V was 1 or more, another meta-GGA found no magnetic order in half, and typically differed by a factor of two in the rest."}, "notes": ["The values leave out spin–orbit coupling.", "The remaining notes are on the crystal's structure and ground state.", "Without a U, r²SCAN can turn an insulating oxide or halide with moments into a metal.", "r²SCAN can give a metal moments that are too large, or that the real one lacks, and can choose the wrong order."], "caution": "The crystal's structure or ground state is in some doubt; see the notes after the results.", "values": {"log_moment_slope_with_log_volume": 0.2, "hydrostatic_bulk_modulus_GPa": 110}, "structure": {"cell": {"a": 7.274, "b": 13.117, "c": 5.786, "beta": 112.56}, "sites": [["Ba", "4e", 0.0833, 0.1374, 0.5354], ["Ba", "4e", 0.4843, 0.1103, 0.2381], ["Ir", "2a", 0, 0, 0], ["Ir", "4e", 0.2412, 0.6499, 0.6332], ["O", "4e", 0.0741, 0.151, 0.0224], ["O", "4e", 0.2224, 0.5256, 0.8393], ["O", "4e", 0.2114, 0.5416, 0.3662], ["O", "4e", 0.2367, 0.7273, 0.9318], ["O", "4e", 0.4695, 0.1491, 0.7296]], "relaxed_in": "r²SCAN", "starting_structure": "a measured one from the Crystallography Open Database"}, "ground_state": {"method": "r²SCAN", "program": "dft", "energy_above_hull_meV_per_atom": 0, "magnetic_order": "ferromagnetic", "kind_of_order_is_decided_in_this_method": false}, "notes_on_the_results": {"notes": ["With 2% less and more volume (steps of 0.02 in ln V), and the shape and atoms relaxed, in the same magnetic order, the pressure changes by +2.32 and −2.09 GPa, which is a bulk modulus of 110 GPa. Each 1% of volume changes a by 0.29%, b by 0.33% and c by 0.36%, and the angles too.", "The integral of the spin density's size, which is 0.07 μB per atom, changes by −0.41% when squeezed and by +0.40% when stretched, so d ln m/d ln V is 0.20. The net moment doesn't change.", "The remaining notes are on the crystal's structure and ground state.", "The magnetic order is undecided, since the lowest states are too close to rank with confidence.", "Spin–orbit coupling takes the ground state's density of states at the Fermi level from 0.24 to 0.36 per eV per atom.", "Spin–orbit coupling takes the ground state's largest spin moment from 0.21 to 0.08 μB."]}, "run_times": {"this_property": ["r²SCAN relaxation in a fixed cell, 7 runs (34 atoms, 168 k-points, spin-polarised): from 6.1 min (3 steps) to 20 min (6 steps) on 16 vCPUs, summing to 93 min."]}}